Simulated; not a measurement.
{"formula": "WCr3", "space_group": "Cmcm", "property": "band gap", "method": {"name": "HSE06, without phonons or spin–orbit coupling", "program": "dft", "known_error": "In our tests HSE06 closed several narrow gaps, of up to 0.3 eV, and an optical one of 0.75 eV. A zero can also be false where the real crystal has a lower symmetry."}, "notes": ["The remaining notes are on the crystal's structure and ground state.", "r²SCAN puts the magnetic metals Cr, Fe and Co too low in energy beside many of their compounds, so one that has been made can seem unstable, most of all where that element is among its competing phases.", "The magnetic orders were compared without spin–orbit coupling, which is strong on W, and can change which is lowest.", "r²SCAN can give a metal moments that are too large, or that the real one lacks, and can choose the wrong order."], "values": {"band_gap_eV": 0.0}, "structure": {"cell": {"a": 5.974, "b": 8.466, "c": 4.226}, "sites": [["W", "4c", 0, 0.1286, 0.25], ["Cr", "4c", 0, 0.6213, 0.25], ["Cr", "8g", 0.25, 0.3755, 0.25]], "relaxed_in": "r²SCAN", "starting_structure": "a calculated one from the Alexandria database"}, "ground_state": {"method": "r²SCAN", "program": "dft", "energy_above_hull_meV_per_atom": 135, "band_gap_eV": 0.0, "band_gap_with_spin_orbit_eV": 0.0, "magnetic_order": "ferrimagnetic"}, "notes_on_the_results": {"notes": ["Neither spin has a gap at the Fermi level in HSE06."]}, "run_times": {"this_property": ["HSE06 single point with band energies (8 atoms, 216 k-points, bands at 4 k-points, spin-polarised): 73 s on 16 vCPUs (Intel Xeon).", "HSE06 single point (8 atoms, 216 k-points, spin-polarised): 52 s on 16 vCPUs (Intel Xeon).", "Together these used 33 vCPU-minutes."]}}